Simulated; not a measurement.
{"formula": "Pb3Ti2O7", "space_group": "I4/mmm", "property": "electric field gradients and quadrupole couplings", "method": {"name": "r²SCAN", "program": "dft", "known_error": "In our tests on 74 crystals, 83 quadrupole couplings of various elements lay typically 10% from the measured ones, and within 25% four times in five, though small ones can be far off."}, "notes": ["The gradients are for atoms at rest. Vzz is the tensor's principal value of largest size. A coupling is the size of eQVzz/h, for the isotope's tabulated quadrupole moment Q (Stone, IAEA, INDC(NDS)-0833, 2021). A site's number counts its element's sites in the structure's order.", "Spin–orbit coupling is left out, which can move the gradients at and beside Pb. In our tests it moved some heavy elements' by next to nothing, and Bi's in Bi₂Se₃ by over half.", "We haven't compared a gradient at Pb1 and Pb2 with measurement, so the known error doesn't cover it.", "The remaining notes are on the crystal's structure and ground state.", "The gap in r²SCAN is typically 20 to 30% too narrow, by our tests."], "structure": {"cell": {"a": 3.923, "c": 20.747}, "sites": [["Pb", "2a", 0, 0, 0], ["Pb", "4e", 0, 0, 0.1857], ["Ti", "4e", 0, 0, 0.4034], ["O", "2b", 0, 0, 0.5], ["O", "4e", 0, 0, 0.3096], ["O", "8g", 0, 0.5, 0.0958]], "relaxed_in": "r²SCAN", "starting_structure": "a calculated one from the Alexandria database"}, "values": {"sites": {"Pb1": {"Vzz_1e21_V_per_m2": 3.03, "asymmetry": 0.0}, "Pb2": {"Vzz_1e21_V_per_m2": -5.79, "asymmetry": 0.0}, "Ti": {"Vzz_1e21_V_per_m2": -0.49, "asymmetry": 0.0, "Vzz_axis": "along c (towards a neighbouring O)", "isotope": "49Ti", "quadrupole_coupling_size_MHz": 2.91, "highest_NQR_line_MHz": 0.624}, "O1": {"Vzz_1e21_V_per_m2": 0.54, "asymmetry": 0.0, "isotope": "17O", "quadrupole_coupling_size_MHz": 0.333, "highest_NQR_line_MHz": 0.1}, "O2": {"Vzz_1e21_V_per_m2": -0.74, "asymmetry": 0.0, "isotope": "17O", "quadrupole_coupling_size_MHz": 0.457, "highest_NQR_line_MHz": 0.137}, "O3": {"Vzz_1e21_V_per_m2": -0.63, "asymmetry": 0.33, "isotope": "17O", "quadrupole_coupling_size_MHz": 0.39, "highest_NQR_line_MHz": 0.115}}}, "ground_state": {"method": "r²SCAN", "program": "dft", "energy_above_hull_meV_per_atom": 67, "magnetic_order": "none"}, "run_times": {"this_property": ["r²SCAN single point with electric field gradients (12 atoms, 256 k-points): 10 s on 4 vCPUs (AMD EPYC)."]}}